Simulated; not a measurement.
{"formula": "La6Co2Zn", "space_group": "Immm", "property": "relaxed structure and formation energy", "method": {"name": "r²SCAN", "program": "dft", "known_error": "On magnetic metals in our tests, it missed measured formation enthalpies by 0.08 eV per atom and volumes by 2% on average. Its competing phases and elements may have used any of our builds. Put on one zero, their energies agreed within 0.13 meV per atom in nine of ten, but about one magnetic run in fifty ended in another state."}, "notes": ["DFT took every step of the relaxation. No distortion of lower symmetry was looked for, except any that an order of spins or orbitals brings, so the crystal may be unstable against one.", "The hull is built from a list of measured and predicted phases of these elements, in the same method. Most of those were relaxed by a learned potential and then loosely by DFT, which in a few left the potential's cell as it was.", "In our tests the cohesive energies of 22 transition metals missed by 0.4 eV per atom on average, and a compound carries its elements' errors in proportion.", "The states at the Fermi level are averaged over about 0.1 eV.", "A label such as La1 counts that element's sites, in the structure's order.", "The formation energy is relative to double hcp La, ferromagnetic fcc Co (lower in r²SCAN than its usual form) and hcp Zn.", "Our list of phases has no other structure of this formula, so none was compared.", "r²SCAN puts the magnetic metals Cr, Fe and Co too low in energy beside many of their compounds, so one that has been made can seem unstable, most of all where that element is among its competing phases. In our tests, the formation energies of CoSb, Co₂P, Zr₂Co, HfCo₂, FeGe, FeSi and Cr₃Si lay about 0.1 to 0.2 eV per atom above measured ones, but those of Pt's alloys with Cr or Fe (CrPt₃, FePt, FePt₃ and Fe₃Pt) lay about as far below."], "caution": "Some of these results are doubtful; see the notes after them.", "values": {"formation_energy_eV_per_atom": -0.083, "energy_above_hull_meV_per_atom": 36, "cohesive_energy_eV_per_atom": 3.92, "band_gap_eV": 0.0, "states_at_fermi_level_per_eV_per_atom": 0.83, "unenhanced_sommerfeld_coefficient_mJ_per_K2_per_mol_of_atoms": 1.96, "density_g_per_cm3": 6.72, "volume_Å3_per_atom": 27.91, "magnetic_order": "antiferromagnetic", "kind_of_order_is_decided_in_this_method": false, "net_moment_μB_per_formula_unit": 0.0, "dimensions_of_bonding": 3, "is_polar": false, "nearest_neighbours_Å": {"La–Co": 2.51, "La–Zn": 3.05}, "neighbours": {"La1": "2 Co at 2.51 and 3.36 Å, 2 Zn at 3.05 and 3.62 Å and 8 La at 3.57 to 3.78 Å", "La2": "3 Co (1 at 2.64 and 2 at 3.17 Å), 1 Zn at 3.40 Å and 10 La at 3.49 to 3.93 Å", "La3": "3 Co (2 at 2.98 and 1 at 3.19 Å), 2 Zn at 3.35 and 3.84 Å and 10 La at 3.49 to 3.93 Å", "Co1": "8 La (2 at 2.51, 4 at 3.17 and 2 at 3.19 Å, the nearest two 128° apart) and 1 Zn at 3.16 Å", "Co2": "8 La (2 at 2.64, 4 at 2.98 and 2 at 3.36 Å, the nearest two 86° apart) and 1 Co at 3.09 Å", "Zn1": "12 La (4 at 3.40, 4 at 3.62 and 4 at 3.84 Å) [icosahedron]", "Zn2": "8 La (4 at 3.05 and 4 at 3.35 Å) and 2 Co at 3.16 Å"}, "lowest_mixture_of_other_formulas": [{"formula": "La4Co", "space_group": "I4_1/amd", "share_of_atoms": 0.37, "formation_energy_eV_per_atom": -0.05, "structure_is_from": "Alexandria"}, {"formula": "La2Zn", "space_group": "I4/mmm", "share_of_atoms": 0.333, "formation_energy_eV_per_atom": -0.242, "structure_is_by_analogy": true}, {"formula": "LaCo", "space_group": "P6_3/mmc", "share_of_atoms": 0.296, "formation_energy_eV_per_atom": -0.07, "structure_is_from": "our own calculations"}], "energy_above_that_mixture_meV_per_atom": 36}, "structure": {"cell": {"a": 9.417, "b": 10.206, "c": 10.456}, "sites": [["La", "8l", 0, 0.2981, 0.2156], ["La", "8m", 0.19, 0, 0.167], ["La", "8n", 0.3033, 0.3292, 0], ["Co", "4g", 0, 0.1904, 0], ["Co", "4i", 0, 0, 0.352], ["Zn", "2b", 0, 0.5, 0.5], ["Zn", "2d", 0.5, 0, 0.5]], "relaxed_in": "r²SCAN", "before_relaxation": {"source": "a calculated one from the Alexandria database", "space_group": "Immm", "cell": {"a": 9.484, "b": 10.13, "c": 10.497}, "sites": [["La", "8l", 0, 0.2995, 0.2206], ["La", "8m", 0.19, 0, 0.1675], ["La", "8n", 0.3, 0.3279, 0], ["Co", "4g", 0, 0.1816, 0], ["Co", "4i", 0, 0, 0.358], ["Zn", "2b", 0, 0.5, 0.5], ["Zn", "2d", 0.5, 0, 0.5]]}}, "notes_on_the_results": {"notes": ["The magnetic order is undecided, since the lowest states are too close to rank with confidence. DFT often gives a metal weak moments that the real one lacks, so this one's may not be real."]}, "run_times": {"relaxation_and_ground_state": ["The learned potential PET-OMat, first guess at the structure, which DFT may not use (18 atoms): 9 s on 4 vCPUs (Intel Xeon).", "r²SCAN single point, 22 runs: from 16 s (18 atoms, 72 k-points, light settings) to 16 min (36 atoms, 32 k-points, spin-polarised, light settings) on 4 vCPUs, summing to 69 min.", "r²SCAN single point, 3 runs (spin-polarised): from 5 s (36 atoms, 32 k-points, light settings) to 6 s (36 atoms, 96 k-points) on one H100 GPU, summing to 17 s.", "r²SCAN relaxation, 2 runs (18 atoms, 96 k-points, spin-polarised): 8 s (8 steps) and 9 s (9 steps) on one H100 GPU.", "r²SCAN relaxation, 2 runs (18 atoms, 3×3×3 k-mesh, spin-polarised, 6 steps): 2.0 to 9.6 min each on 4 vCPUs.", "r²SCAN relaxation (18 atoms, 96 k-points, 4 steps): 20 s on 16 vCPUs (AMD EPYC).", "r²SCAN single point (18 atoms, 3×3×3 k-mesh, spin-polarised): 15 min on 4 vCPUs (Intel Xeon Platinum 8375C).", "r²SCAN single point with band energies (36 atoms, 96 k-points, bands at 84 k-points, spin-polarised): 11 s on one H100 GPU.", "Together these used 6.5 vCPU-hours and 44 s of an H100."]}}